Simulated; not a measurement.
{"formula": "Eu3Rh8B6", "space_group": "Fmmm", "property": "magnetic ordering temperature, exchange couplings and magnons", "method": {"name": "r²SCAN+U (U = 5.4 eV on Eu) linear response, with a classical Monte Carlo", "program": "The DFT code and UppASD 6.0.2"}, "notes": ["The spins are turned slightly, with all the electrons free to relax, and the energy is mapped on E = −Σ J e·e over pairs of unit vectors, so a positive J favours parallel spins.", "The Curie–Weiss temperature is much rougher than an ordering temperature, and can have the wrong sign where couplings compete.", "A coupling's neighbours are the number of such pairs that an atom of its first site has, on average.", "An element's sites are numbered as they come in the structure.", "The remaining notes are on the crystal's structure and ground state.", "r²SCAN puts Eu's filled 4f levels too high, which narrows the gap of a compound of divalent Eu or closes it, and its volume can be 5% too small. It also binds trivalent Eu too weakly, by about 0.6 eV for each Eu atom beyond its usual error, in our test against measurement.", "r²SCAN can choose the wrong magnetic order in a metal."], "values": {"curie_temperature_K": 62, "mean_field_temperature_K": 93, "curie_weiss_temperature_K": 92, "model_keeps_the_order": true, "magnon_bandwidth_meV": 11, "spin_wave_stiffness_meV_Å2": 21, "exchange_stiffness_pJ_per_m": 0.76, "mean_spins_with_what_they_induce_μB": {"Eu1": 6.97, "Eu2": 7.03}, "chief_couplings": [{"pair": "Eu1–Eu2", "distance_Å": 3.1, "neighbours": 2, "J_meV": 9.0}, {"pair": "Eu1–Eu2", "distance_Å": 6.34, "neighbours": 4, "J_meV": 0.6}, {"pair": "Eu1–Eu2", "distance_Å": 6.45, "neighbours": 8, "J_meV": 0.37}, {"pair": "Eu2–Eu2", "distance_Å": 3.62, "neighbours": 2, "J_meV": 1.5}, {"pair": "Eu2–Eu2", "distance_Å": 5.46, "neighbours": 2, "J_meV": 0.8}, {"pair": "Eu2–Eu2", "distance_Å": 5.65, "neighbours": 4, "J_meV": 1.0}, {"pair": "Eu1–Eu1", "distance_Å": 5.53, "neighbours": 2, "J_meV": 1.0}]}, "structure": {"cell": {"a": 5.534, "b": 9.857, "c": 17.089}, "sites": [["Eu", "4a", 0, 0, 0], ["Eu", "8i", 0, 0, 0.1815], ["Rh", "8f", 0.25, 0.25, 0.25], ["Rh", "8i", 0, 0, 0.4131], ["Rh", "16j", 0.25, 0.25, 0.0848], ["B", "8h", 0, 0.334, 0], ["B", "16m", 0, 0.1617, 0.3293]], "relaxed_in": "r²SCAN", "starting_structure": "a measured one from the Crystallography Open Database"}, "ground_state": {"method": "r²SCAN", "program": "dft", "energy_above_hull_meV_per_atom": 0, "magnetic_order": "ferromagnetic"}, "notes_on_the_results": {"notes": ["Europium's couplings are weak, so they can be sensitive to the PAW data, to the U, and to the orbitals on which that acts, which here are orthogonalised pseudo-atomic ones.", "In this calculation it is a metal.", "All of one atom's couplings add up to: Eu1 +27.3, Eu2 +21.9 meV. The model fades them out between 12 and 24 Å, and each sum is of the faded ones, though the chief couplings are given whole.", "In the model this order is stable against every small turn, so no spiral, canting or other order lies lower.", "The magnons are from linear spin-wave theory without anisotropy. Their stiffness is the geometric mean of three principal values that run from 17 to 26 meV Å². The higher magnons would be broadened by the electrons' spin flips.", "The response is on a k-mesh of 375 points, with a smearing of 0.1 eV.", "A metal's distant couplings converge slowly. In our test on 142 metals of up to 16 atoms, by the force theorem, a k-mesh 1.5 times as fine, with the couplings faded out by 36 Å, changed the mean-field temperature by a median 1%. It changed those stiffnesses and magnon speeds that we would give as values by a median 3%, and one in ten by over 14%, and it reversed the order's stability against small turns in 9 of the metals."]}, "run_times": {"this_property": ["r²SCAN+U single point (17 atoms, 75 k-points, spin-polarised, light settings): 21 s on 4 vCPUs (AMD EPYC).", "r²SCAN+U single point with exchange couplings (17 atoms, 375 k-points, spin-polarised): 4.7 min on 16 vCPUs (Intel Xeon).", "UppASD, classical Heisenberg Monte Carlo temperature scan with the model's ground state and spin waves (3 spins and 1,104 couplings per cell, supercells of some thousands of spins): 5.1 min on 2 vCPUs (AMD EPYC).", "Together these used 87 vCPU-minutes."]}}